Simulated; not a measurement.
{"formula": "AgNO3", "space_group": "R3m", "property": "phonon spectrum", "method": {"name": "harmonic phonons by finite displacements in r²SCAN", "program": "Our DFT code for the forces and phonopy 4.13 for the interpolation, with our own scripts for the force constants and sums", "known_error": "In our tests of r²SCAN, 11 of 136 crystals with a measured structure had an imaginary mode, and in 7 crystals whose lowest mode was at 20i to 73i cm⁻¹, VASP's lay within 9 cm⁻¹ of it."}, "notes": ["The force constants are from frozen waves at 13 distinct wavevectors, on a superlattice that is at least 16 Å across.", "The LO–TO splitting is from Born charges and ε∞ found by perturbation theory in our DFT code with r²SCAN.", "The optical frequencies at Γ are without the shift of the longitudinal modes.", "The zone's boundary is listed only where a wave doubles the cell.", "The dispersion's lines are in the reciprocal axes of the conventional cell, and run from Γ up to the wave that doubles the primitive cell. A point with * is interpolated, which is least sure for the lowest branches, and can make a real mode imaginary. At ζ = 0 the longitudinal modes have their shift for that direction.", "A negative frequency is an imaginary one.", "Wavevectors q are in the reciprocal axes of the conventional cell.", "The remaining notes are on the crystal's structure and ground state.", "A real form can lie above another if it is made at high pressure or temperature. DFT can also misrank two forms, as r²SCAN puts rutile above anatase, and hcp Co above bcc.", "r²SCAN puts Cu's and Ag's filled d levels too high, so such a compound's gap is typically 0.8 to 1.5 eV too narrow, and can close."], "caution": "Some of these results are doubtful; see the notes after them.", "values": {"has_imaginary_modes": true, "most_imaginary_frequency_cm-1": -153, "most_imaginary_at": "q = (0, 0, 3/2)", "highest_frequency_cm-1": 1430, "optical_frequencies_at_gamma_cm-1": [-132, 85, 118, 118, 180, 180, 716, 716, 802, 1076, 1331, 1331], "highest_longitudinal_frequency_at_gamma_cm-1": 1430, "frequencies_at_zone_boundary_cm-1": {"q = (0, 0, 3/2)": [-153, 20, 20, 72, 101, 101, 141, 141, 187, 719, 719, 801, 1075, 1369, 1369], "q = (0, 1/2, 1)": [-122, 25, 54, 75, 115, 137, 139, 159, 206, 711, 724, 799, 1069, 1366, 1373], "q = (1/2, 0, 1/2)": [-112, 45, 49, 93, 97, 116, 160, 176, 197, 714, 720, 799, 1070, 1322, 1420]}, "dispersion_cm-1": {"(ζ, 0, 0)": {"ζ = 0": [-132, 0, 0, 0, 85, 118, 160, 180, 185, 716, 717, 802, 1076, 1331, 1430], "ζ = 3/8*": [-114, 28, 41, 82, 94, 118, 162, 184, 189, 714, 720, 800, 1071, 1333, 1422], "ζ = 3/4": [-133, 40, 51, 70, 110, 113, 144, 170, 182, 717, 720, 800, 1072, 1345, 1388], "ζ = 1*": [-148, 28, 28, 71, 113, 113, 147, 147, 170, 719, 719, 801, 1076, 1359, 1359], "ζ = 9/8*": [-144, 19, 48, 70, 116, 118, 136, 151, 179, 717, 720, 801, 1075, 1357, 1365], "ζ = 3/2": [-122, 25, 54, 75, 115, 137, 139, 159, 206, 711, 724, 799, 1069, 1366, 1373]}, "(ζ, ζ, 0)": {"ζ = 0": [-132, 0, 0, 0, 85, 118, 160, 180, 185, 716, 717, 802, 1076, 1331, 1430], "ζ = 1/6*": [-116, 17, 38, 78, 85, 122, 159, 182, 189, 715, 719, 800, 1073, 1333, 1424], "ζ = 1/4": [-103, 28, 51, 85, 93, 126, 155, 178, 194, 715, 719, 799, 1070, 1336, 1418], "ζ = 1/3*": [-101, 40, 56, 87, 96, 135, 148, 168, 199, 715, 719, 799, 1068, 1344, 1406], "ζ = 1/2": [-122, 25, 54, 75, 115, 137, 139, 159, 206, 711, 724, 799, 1069, 1366, 1373]}, "(0, 0, ζ)": {"ζ = 0": [-132, 0, 0, 0, 118, 118, 129, 180, 180, 716, 716, 803, 1076, 1331, 1331], "ζ = 3/8*": [-135, -10, -10, 45, 117, 117, 135, 174, 174, 716, 716, 802, 1076, 1337, 1337], "ζ = 3/4": [-142, 19, 19, 67, 117, 117, 154, 157, 157, 718, 718, 802, 1076, 1350, 1350], "ζ = 9/8*": [-150, 28, 28, 72, 109, 109, 144, 144, 177, 719, 719, 801, 1075, 1363, 1363], "ζ = 3/2": [-153, 20, 20, 72, 101, 101, 141, 141, 187, 719, 719, 801, 1075, 1369, 1369]}}, "density_of_states": {"bin_width_cm-1": 100, "percent_of_modes": [22, 29, 2, 0, 0, 0, 0, 18, 2, 0, 7, 0, 0, 11, 3], "percent_imaginary": 6.7}, "mean_frequency_cm-1": null, "zero_point_energy_meV_per_atom": null, "vibrational_entropy_J_per_K_mol_atoms": null, "isochoric_heat_capacity_J_per_K_mol_atoms": null}, "structure": {"cell": {"a": 5.087, "c": 8.172}, "sites": [["Ag", "3a", 0, 0, 0], ["N", "3a", 0, 0, 0.4203], ["O", "9b", 0.1423, 0.8577, 0.4179]], "relaxed_in": "r²SCAN", "starting_structure": "a calculated one from the Materials Project"}, "ground_state": {"method": "r²SCAN", "program": "our DFT code", "energy_above_hull_meV_per_atom": 24, "magnetic_order": "none"}, "notes_on_the_results": {"notes": ["There are imaginary modes at 13 of the 13 wavevectors that were calculated. The lowest calculated mode is 153i cm⁻¹ at q = (0, 0, 3/2). It has 100% of its kinetic energy on O, and moves the atoms mostly perpendicular to c. O moves furthest. So the crystal would distort at 0 K, unless zero-point motion prevents it. Heat can make such a structure stable, which harmonic phonons can't show.", "The sums over the modes don't count as values, since they need every mode to be real. With every imaginary mode, which is 6.7% of all, taken as a real one of the same size, the sums over the zone give a mean frequency of 471 cm⁻¹, a zero-point energy of 87.5 meV per atom, and at 298 K an entropy of 27.2 and a heat capacity of 16.9 J/(K·mol of atoms). The lowest gap in the spectrum runs from 206 to 711 cm⁻¹.", "The remaining notes are on the crystal's structure and ground state.", "The crystal lies 24 meV per atom above another structure of this formula, one from the Materials Project in space group Pbca."]}, "run_times": {"this_property": ["Our DFT code, r²SCAN single point, 31 runs: from 10 s (5 atoms, 8×8×8 k-mesh) to 38 s (10 atoms, 256 k-points) on 4 vCPUs (AMD EPYC), summing to 14 min.", "Our DFT code, r²SCAN single point, 80 runs (20 atoms, 128 k-points): 12 to 26 s each on 16 vCPUs (AMD EPYC), summing to 22 min.", "Our DFT code, r²SCAN DFPT permittivity and Born charges with their ground state (5 atoms, 7×7×7 k-mesh, further k-points of its own for the field's response): 12 s on 4 vCPUs (AMD EPYC).", "phonopy, phonon spectrum and thermal properties from given force constants (5 atoms): 2 s on 4 vCPUs (AMD EPYC).", "phonopy, phonon density of states from given force constants (5 atoms): 2 s on 4 vCPUs (AMD EPYC).", "phonopy, phonon dispersion from given force constants (5 atoms): 2 s on 4 vCPUs (AMD EPYC).", "Together these used 6.8 vCPU-hours."]}}